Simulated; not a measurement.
{"formula": "TcCl2F2", "space_group": "Immm", "property": "electric field gradients and quadrupole couplings", "method": {"name": "r²SCAN+rVV10", "program": "dft", "known_error": "In our tests on 74 crystals, none a known magnet or with a U, 83 quadrupole couplings lay typically 10% from the measured ones, but small ones can be far off, and in four salts with nearly degenerate d orbitals Fe's Mössbauer splittings were mostly 1.6 to 3 times too large."}, "notes": ["The gradients are for atoms at rest. Vzz is the tensor's principal value of largest size. A coupling is the size of eQVzz/h, for the isotope's tabulated quadrupole moment Q (Stone, IAEA, INDC(NDS)-0833, 2021). A site's number counts its element's sites in the structure's order.", "The gradients are those of the magnetic state, whose order, uneven filling of the orbitals or slight distortion can give a site a gradient or an asymmetry that the structure's symmetry forbids. Where it makes a site's atoms differ, the largest is given. An NQR line leaves out the hyperfine field of that order, which would split it.", "The remaining notes are on the crystal's structure and ground state.", "Without a U, the gap in r²SCAN+rVV10 of a compound with moments on an open d shell can be several times too narrow.", "r²SCAN+rVV10 can choose the wrong magnetic order, or give one to a crystal that really has none."], "structure": {"cell": {"a": 6.461, "b": 7.347, "c": 7.294}, "sites": [["Tc", "4e", 0.2199, 0, 0], ["Cl", "4g", 0, 0.2526, 0], ["Cl", "4h", 0, 0.2852, 0.5], ["F", "8m", 0.2252, 0, 0.2601]], "relaxed_in": "r²SCAN+rVV10", "starting_structure": "a calculated one from the Alexandria database"}, "values": {"sites": {"Tc": {"Vzz_1e21_V_per_m2": -20.7, "asymmetry": 0.1, "isotope": "99Tc", "quadrupole_coupling_size_MHz": 64.7, "highest_NQR_line_MHz": 10.8}, "Cl1": {"Vzz_1e21_V_per_m2": -20.7, "asymmetry": 0.1, "Vzz_axis": "along c", "isotope": "35Cl", "quadrupole_coupling_size_MHz": 40.8, "highest_NQR_line_MHz": 20.4}, "Cl2": {"Vzz_1e21_V_per_m2": -18.5, "asymmetry": 0.38, "Vzz_axis": "along c", "isotope": "35Cl", "quadrupole_coupling_size_MHz": 36.5, "highest_NQR_line_MHz": 18.7}, "F": {"Vzz_1e21_V_per_m2": 10.5, "asymmetry": 0.02}}}, "ground_state": {"method": "r²SCAN+rVV10", "program": "dft", "energy_above_hull_meV_per_atom": 63, "magnetic_order": "antiferromagnetic"}, "notes_on_the_results": {"notes": ["By Löwdin's projections, Cl1's p orbital along the axis of Vzz holds 1.92 electrons, and the two across it 1.61 each on average; Cl2's p orbital along the axis of Vzz holds 1.93 electrons, and the two across it 1.65 each on average. These counts move charge from anions to cations, so they compare only between sites with like neighbours, and to about 0.03 electron. In our tests such counts followed large changes of a gradient, but not always those of about 10%."]}, "run_times": {"this_property": ["r²SCAN+rVV10 single point with electric field gradients (20 atoms, 256 k-points, spin-polarised): 29 s on 16 vCPUs (Intel Xeon).", "r²SCAN+rVV10 single point (20 atoms, 256 k-points, spin-polarised): 56 s on 16 vCPUs (Intel Xeon).", "Together these used 23 vCPU-minutes."]}}